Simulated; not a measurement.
{"molecule": "Ru(dmbd)(CO)2", "what": "The cross section and rate for the ionisation of dicarbonyl(2,3-dimethylbutadiene)ruthenium by electrons, with its polarisability, in the gas", "formula": "C8H10O2Ru", "ligands": {"dmbd": "2,3-dimethylbutadiene", "CO": "carbonyl"}, "about": "Each species is calculated as one molecule in vacuum, in its lowest form found. Molecules are chosen to fill series, and some have never been made.", "series": ["The ions of Ru(CO)2L (L neutral), in the gas", "The ions of Ru(dmbd)(CO)ₙ, in the gas"], "method": {"structure": "The lowest form found of the neutral, a singlet, from starts that the learned potential OrbMol-v2 proposed. It was relaxed in ωB97X-D3(BJ), in PySCF.", "cross_section": "The binary-encounter-Bethe (BEB) model of Kim and Rudd (Phys. Rev. A 50, 3954), a formula with no fitted constant, on the binding and kinetic energies of Hartree–Fock orbitals from PySCF 2.15.1. Those are in def2-TZVP. The level with the largest share (52%) of the orbital that ωB97X-D3(BJ)'s ion lacks is moved to ωB97M-V's vertical ionisation energy, as is any that lies above that, and the others keep Hartree–Fock's energies, which are often too deep. The rates depend strongly on those levels, so they're rougher than the peak. It's the total over all the ions that a collision gives, but leaves out excitation followed by autoionisation. Orbitals of like energies are listed together. Atoms beyond Ne have that basis uncontracted, and SBKJC core potentials, after Huo and Kim (Chem. Phys. Lett. 319, 576). Ionisation from those cores is left out.", "on_G₀W₀'s_levels": "The same sum, on ωB97X-D3(BJ)'s orbitals in that basis, with their binding energies from PySCF's G₀W₀ (density-fitted, by analytic continuation), and with no level moved. Each estimates a band of the photoelectron spectrum, without spin–orbit coupling, though beyond about 20 eV a real band often breaks up into satellites. Levels that DFT puts deeper than 40 eV only keep DFT's energies, and are marked so. A level's make-up is Löwdin's, in the free atoms' orbitals.", "dipole_and_polarisability": "ωB97M-V without its VV10 term, in PySCF, with all electrons in x2c-TZVPPall and diffuse functions. The polarisability is the electronic part alone, from the dipole in small static fields."}, "checks_against_measurements": ["On 1 measured peak cross section of a transition metal's compound, BEB on Hartree–Fock's levels is off by 0.30 Å² (2.0%), but that is too few to judge. BEB on G₀W₀'s levels is off by 9.7%.", "The rates, and the cross sections away from the peak, aren't checked.", "On 23 measured first photoelectron bands of transition metals' compounds (mostly closed shells), G₀W₀ is off by a mean of 0.25 eV (2.6%) and at most 0.7 eV, which passes the limit of 5% that was set beforehand. Their deeper levels aren't checked.", "On 16 measured polarisabilities (of hydrides, halides, three metallocenes and OsO4), ωB97M-V is off by a mean of 0.31 Å³ (3.6%), which passes the limit of 6% that was set beforehand, as do its trends. It had no case like this one, so this counts as unchecked."], "vertical_ionisation_energy_eV": {"ωB97M-V": 7.82, "PBE0-D3(BJ)": 7.84, "r²SCAN-D4": 7.85, "B2GP-PLYP-D3(BJ)": 8.08}, "Hartree–Fock_orbitals_[binding_eV,kinetic_eV,electrons]": [[8.4, 39.9, 2, "moved to the ionisation energy"], [10.0, 54.0, 2], [10.1, 47.1, 2], [10.5, 53.3, 2], [10.7, 63.2, 2], [11.8, 36.3, 2], [13.7, 34.9, 4], [14.5, 34.2, 2], [14.9, 29.0, 4], [15.5, 27.2, 2], [16.3, 27.9, 2], [17.0, 47.2, 6], [17.2, 50.1, 4], [17.5, 44.7, 4], [17.9, 33.0, 2], [18.6, 36.0, 2], [21.6, 68.2, 4], [22.9, 36.5, 2], [24.8, 38.4, 2], [26.1, 34.8, 2], [27.8, 37.4, 2], [30.8, 38.5, 2], [40.6, 77.3, 4], [59.9, 59.5, 6], [87.3, 37.1, 2], [306.7, 436.0, 16], [561.7, 794.4, 4]], "BEB_cross_section_Å²": {"8 eV": 0.0348, "10 eV": 0.458, "12 eV": 1.47, "15 eV": 3.42, "20 eV": 8.06, "30 eV": 15.8, "50 eV": 22.7, "70 eV": 24.5, "100 eV": 24.3, "200 eV": 19.9, "500 eV": 11.9, "1000 eV": 7.31}, "its_peak": {"eV": 80, "Å²": 24.6}, "BEB_rate_coefficient_for_Maxwellian_electrons_m³_per_s": {"kT = 2 eV": {"value": 8e-16, "with_the_methods'_highest_and_lowest_ionisation_energies": [7.2e-16, 8e-16]}, "kT = 3 eV": {"value": 5.3e-15, "with_the_methods'_highest_and_lowest_ionisation_energies": [5e-15, 5.3e-15]}, "kT = 5 eV": {"value": 3.1e-14, "with_the_methods'_highest_and_lowest_ionisation_energies": [3.1e-14, 3.1e-14]}, "kT = 10 eV": {"value": 1.6e-13, "with_the_methods'_highest_and_lowest_ionisation_energies": [1.6e-13, 1.6e-13]}}, "on_G₀W₀'s_levels": {"G₀W₀_levels_[binding_eV,kinetic_eV,electrons,make-up]": [[7.9, 47.1, 2, "42% C 2p, 38% Ru 4d"], [8.5, 59.0, 4, "72% Ru 4d"], [8.8, 57.4, 2, "64% Ru 4d"], [9.9, 42.5, 2, "64% C 2p, 26% Ru 4d"], [11.0, 35.5, 2, "75% C 2p"], [12.7, 35.5, 4, "68% C 2p, 26% H 1s"], [13.4, 35.5, 2, "72% C 2p, 22% H 1s"], [13.9, 30.0, 4, "59% C 2p, 34% H 1s"], [14.5, 29.1, 2, "60% C 2p, 30% H 1s"], [14.8, 40.7, 2, "44% C 2p"], [15.0, 51.6, 2, "29% C 2p, 28% O 2p"], [15.1, 51.5, 6, "57% O 2p, 32% C 2p"], [15.3, 49.2, 2, "53% O 2p, 36% C 2p"], [15.5, 37.7, 4, "53% C 2p"], [16.3, 27.8, 2, "67% C 2p, 21% H 1s"], [16.8, 36.7, 2, "48% C 2p, 25% H 1s"], [18.3, 67.1, 4, "45% O 2p, 24% C 2s"], [20.1, 37.2, 2, "36% C 2p, 34% C 2s"], [21.7, 39.6, 2, "51% C 2s, 29% H 1s"], [22.9, 35.5, 2, "43% C 2s, 28% C 2p"], [24.0, 38.4, 2, "57% C 2s, 21% C 2p"], [26.2, 39.2, 2, "69% C 2s"], [34.0, 78.4, 4, "58% O 2s"], [53.0, 59.9, 6, "97% Ru 4p", "DFT's"], [76.4, 37.4, 2, "93% Ru 4s", "DFT's"], [280.7, 435.5, 16, "99% C 1s", "DFT's"], [524.7, 793.7, 4, "100% O 1s", "DFT's"]], "BEB_cross_section_Å²": {"8 eV": 0.00906, "10 eV": 0.912, "12 eV": 2.35, "15 eV": 4.96, "20 eV": 11.1, "30 eV": 20.0, "50 eV": 27.3, "70 eV": 29.0, "100 eV": 28.4, "200 eV": 22.9, "500 eV": 13.6, "1000 eV": 8.32}, "its_peak": {"eV": 76, "Å²": 29.1}, "BEB_rate_coefficient_for_Maxwellian_electrons_m³_per_s": {"kT = 2 eV": 1.2e-15, "kT = 3 eV": 7.8e-15, "kT = 5 eV": 4.3e-14, "kT = 10 eV": 2.1e-13}, "agreement": "Its first level, at 7.95 eV, is 1% above ωB97M-V's vertical ionisation energy without its spin–orbit shift. Its peak is 18% above that on Hartree–Fock's levels, and its rate at kT = 3 eV is 46% above theirs."}, "in_ωB97M-V": {"dipole_moment_D": 3.09, "mean_polarisability_Å³": 20.5}, "atoms_in_ωB97X-D3(BJ)_Å": "Ru 0.000 0.000 0.000; C 1.055 1.555 -0.864; C 1.288 1.637 0.575; C 0.948 2.879 1.362; C 1.810 0.448 1.160; C 1.894 0.287 2.660; C 2.055 -0.679 0.304; H 1.850 1.181 -1.519; H 0.513 2.397 -1.307; H 1.837 3.525 1.454; H 0.171 3.459 0.842; H 0.588 2.659 2.376; H 1.907 -0.778 2.934; H 2.832 0.735 3.029; H 1.062 0.773 3.188; H 2.563 -0.543 -0.655; H 2.299 -1.623 0.802; C -0.362 -1.153 -1.467; O -0.469 -1.738 -2.447; C -1.618 0.983 -0.073; O -2.567 1.626 -0.121", "run_times": ["ωB97X-D3(BJ) relaxations of a neutral species, with its vibrations, and its single points in four functionals and with spin–orbit coupling, and its ions at that structure, its Hartree–Fock orbitals and its dipole in small fields, in PySCF (21 atoms): 1,509 s on 16 vCPUs (AMD EPYC).", "ωB97X-D3(BJ) single points of a neutral and its cation, with the neutral's Hartree–Fock orbitals and G0W0 levels, in PySCF (21 atoms): 259 s on 16 vCPUs (AMD EPYC)."]}